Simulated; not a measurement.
{"formula": "Y8GeTe4Se3", "space_group": "R-3m", "property": "plasma frequency and Fermi velocity", "method": {"name": "r²SCAN+rVV10", "program": "The DFT code and BoltzTraP2 26.3.1", "known_error": "In our tests on 28 metals, its plasma frequencies missed the measured ones by 13% in the median and were mostly too high, most of all in the magnets Fe and FeSn, at 1.7 and 2.6 times the measured."}, "notes": ["BoltzTraP2 interpolated the bands from 417 irreducible k-points. The sums over the Fermi surface are at 300 K, without spin–orbit coupling. The plasma frequency is Drude's, unscreened. All electrons are taken to have one mean free path λ, which isn't calculated. Correlations that make electrons heavier are left out."], "structure": {"cell": {"a": 8.354, "c": 21.082}, "sites": [["Y", "6c", 0, 0, 0.2612], ["Y", "18h", 0.1633, 0.8367, 0.0723], ["Ge", "3a", 0, 0, 0], ["Te", "3b", 0, 0, 0.5], ["Te", "9d", 0.5, 0, 0.5], ["Se", "9e", 0.5, 0, 0]], "relaxed_in": "r²SCAN+rVV10", "starting_structure": "a calculated one from the Alexandria database"}, "values": {"plasma_frequency_eV": 3.16, "rms_fermi_velocity_1e5_m_per_s": 5.1, "resistivity_times_mean_free_path_1e-16_ohm_m2": 27.2, "lowest_plasma_frequency_eV": 2.42, "highest_plasma_frequency_eV": 3.47, "resistivity_times_mean_free_path_along_best_axis_1e-16_ohm_m2": 23.0, "resistivity_times_mean_free_path_along_worst_axis_1e-16_ohm_m2": 43.1}, "ground_state": {"method": "r²SCAN+rVV10", "program": "dft", "energy_above_hull_meV_per_atom": 13, "magnetic_order": "none"}, "notes_on_the_results": {"notes": ["The plasma frequency is 3.47 eV in the ab plane and 2.42 along c, with a root mean square of 3.16. On their own k-mesh, these sums have 0.39 states per eV and atom at the Fermi level.", "The resistivity times λ is 23.0 × 10⁻¹⁶ Ω m² in the ab plane and 43.1 along c, with a harmonic mean of 27.2."]}, "run_times": {"this_property": ["r²SCAN+rVV10 single point with band energies, 7 runs (16 atoms, 5×5×5 k-mesh): from 13 s (bands at 32 k-points) to 63 s (bands at 320 k-points) on 16 vCPUs (AMD EPYC), summing to 4.0 min.", "BoltzTraP2, band interpolation and Boltzmann transport, 4 runs (16 atoms): from 3 s (6 bands, 32 irreducible k-points) to 3 s (7 bands, 417 irreducible k-points) on 4 vCPUs (Intel Xeon), summing to 12 s.", "Together these used 64 vCPU-minutes."]}}